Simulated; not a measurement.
{"formula": "LiGaRh4O8", "space_group": "F-43m", "property": "relaxed structure and formation energy", "method": {"name": "r²SCAN", "program": "dft", "known_error": "On oxides and halides in our tests, it missed measured formation enthalpies by 0.07 eV per atom and volumes by 1% on average. Its competing phases and elements may have used any of our builds. Put on one zero, their energies agreed within 0.13 meV per atom in nine of ten, but about one magnetic run in fifty ended in another state."}, "notes": ["A learned potential took the relaxation's first steps, and DFT finished it. No distortion of lower symmetry was looked for, except any that an order of spins or orbitals brings, so the crystal may be unstable against one.", "The hull is built from a list of measured and predicted phases of these elements, in the same method. Most of those were relaxed by a learned potential and then loosely by DFT, which in a few left the potential's cell as it was.", "In our tests the cohesive energies of 22 transition metals missed by 0.4 eV per atom on average, and a compound carries its elements' errors in proportion.", "A label such as O1 counts that element's sites, in the structure's order.", "The formation energy is relative to bcc Li, α-Ga, fcc Rh and O₂ molecules.", "Our list of phases has no other structure of this formula, so none was compared.", "In our tests on compounds of Rh, Ir, Pd, Pt or Au with oxygen or a halogen, the gap in r²SCAN was typically 30 to 50% narrower than HSE06's, which may itself be too wide."], "structure": {"cell": {"a": 8.472}, "sites": [["Li", "4a", 0, 0, 0], ["Ga", "4c", 0.25, 0.25, 0.25], ["Rh", "16e", 0.6269, 0.6269, 0.6269], ["O", "16e", 0.3792, 0.3792, 0.3792], ["O", "16e", 0.8637, 0.8637, 0.8637]], "relaxed_in": "r²SCAN", "before_relaxation": {"source": "a calculated one from the Materials Cloud three-dimensional crystals database, as copied in the data set Massive Atomic Diversity", "space_group": "F-43m", "cell": {"a": 8.447}, "sites": [["Li", "4a", 0, 0, 0], ["Ga", "4c", 0.25, 0.25, 0.25], ["Rh", "16e", 0.6269, 0.6269, 0.6269], ["O", "16e", 0.3807, 0.3807, 0.3807], ["O", "16e", 0.8633, 0.8633, 0.8633]]}}, "values": {"formation_energy_eV_per_atom": -1.261, "energy_above_hull_meV_per_atom": 11, "cohesive_energy_eV_per_atom": 4.75, "band_gap_eV": 1.22, "gap_is_direct": true, "least_direct_gap_eV": 1.22, "density_g_per_cm3": 6.73, "volume_Å3_per_atom": 10.86, "magnetic_order": "none", "dimensions_of_bonding": 3, "is_polar": false, "nearest_neighbours_Å": {"Ga–O": 1.9, "Li–O": 2.0, "Rh–O": 2.01}, "neighbours": {"Li": "4 O at 2.00 Å [LiO₄ tetrahedron]", "Ga": "4 O at 1.90 Å [GaO₄ tetrahedron]", "Rh": "6 O (3 at 2.01 and 3 at 2.10 Å) [RhO₆ octahedron, angles 85 to 94°]", "O1": "1 Ga at 1.90 Å and 3 Rh at 2.10 Å", "O2": "1 Li at 2.00 Å and 3 Rh at 2.01 Å"}, "shortest_distances_of_other_pairs_Å": {"Rh–Rh": 2.95, "Li–Rh": 3.51, "Ga–Rh": 3.52, "Li–Ga": 3.67}, "lowest_mixture_of_other_formulas": [{"formula": "Rh2O3", "space_group": "Pbcn", "share_of_atoms": 0.714, "formation_energy_eV_per_atom": -0.894, "structure_is_from": "the Materials Project"}, {"formula": "LiGaO2", "space_group": "Pna2_1", "share_of_atoms": 0.286, "formation_energy_eV_per_atom": -2.217, "structure_is_from": "the Materials Project"}], "energy_above_that_mixture_meV_per_atom": 11}, "notes_on_the_results": {"notes": ["Through its 4 O, Li shares corners with 12 Rh. Through its 4 O, Ga shares corners with 12 Rh. Through its 6 O, Rh shares edges with 6 Rh, and corners with 3 Li and 3 Ga.", "No moments survive from a start with parallel spins.", "The band gap is direct, at X."]}, "run_times": {"relaxation_and_ground_state": ["r²SCAN single point, 2 runs (14 atoms): 15 s (7×7×7 k-mesh) and 18 s (4×4×4 k-mesh, spin-polarised) on 4 vCPUs (Intel Xeon).", "r²SCAN relaxation (14 atoms, 4×4×4 k-mesh, 4 steps): 7 s on 4 vCPUs (AMD EPYC).", "r²SCAN single point with band energies, 3 runs (14 atoms, 4×4×4 k-mesh): from 12 s (bands at 33 k-points) to 13 s (bands at 16 k-points) on 4 vCPUs, summing to 38 s.", "Together these used 5.2 vCPU-minutes."]}}